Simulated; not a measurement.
{"what": "The least recoil energy that knocks O off a surface, as in sputtering and in the ion step of plasma atomic layer etching", "surface": "bare W(110), then modified (added O: 9 in the cell, or 10.6 per nm²)", "kick": "It's given to the O atom, along the outward normal.", "series": "Other records change the material, its ending, the modifier, its coverage, the kicked atoms or the angle.", "method": "Born–Oppenheimer molecular dynamics in plane-wave PAW DFT, with r²SCAN in VASP, a cutoff of 400 eV and no dipole correction. It has a shifted 2×2 mesh, Gaussian smearing of 0.2 eV, whose free energy it follows, and the PAW files O and W.", "search": "The kicked atoms are given one common velocity, and the rest start still, at 0 K. Velocity Verlet moves them on VASP's forces, with no thermostat and a time step that keeps each move under about 0.1 Å. As bonds stretch, the electrons are solved again from spin-polarised starts, and a lower state is taken. A trial near the threshold then goes back to about where that state became the lower. The energy that it still gains is added to the outward motion of the kicked atoms and their ligands. A trial ends once the leading atom has turned back, or has come clear, with whatever it carries, by 2.5 Å more than the covalent radii's sum and at least 4 Å, or by 0.8 Å less once it's over the whole slab and pulled by under 0.2 eV/Å. One that does neither in 1.6 ps or 700 steps, or that nears the slab's next image, counts as not leaving. One that is clear counts as leaving if it has energy to spare. That is its kinetic energy along the normal, less the binding that remains and the numerical drift of the total energy, of which a hot molecule, or one with atoms that weren't kicked, is charged only its rise's share. The binding comes from the slab and the fragment calculated apart, each neutral and as it stands. Kicks are tried until one that takes it off and one that doesn't lie within 6%. That assumes that a stronger kick never does less, which can fail where the atom runs into others or can take them with it. Where that seemed likely, a weaker kick was tried too.", "limits": "This is one site and one direction, and counts only the first flight. What leaves is taken to be neutral, and the electrons stay in their lowest state that was found. Their total spin is free to change, which a real flight may be too quick for, and would then cost more. There are no vibrations, which would spread the threshold, and no spin–orbit coupling, which would lower it for a heavy open-shell atom. It isn't the ion energy at which sputtering begins, since an ion passes on only part of its energy, and that has to be turned outwards.", "check_against_measurements": "Three thresholds in r²SCAN were checked against electron-beam damage. A threshold's largest part is the energy to free an atom, which was checked by 24 elements' cohesive energies, without zero-point or spin–orbit terms. In r²SCAN those are a mean of 0.36 eV (6%) off, and the differences between elements 0.51 eV (25%), of which 94% have the right sign. The three thresholds meet the marks that were set beforehand, but those differences miss theirs, of 20%, so a comparison between elemental solids is rough. Its bonds to other elements weren't checked.", "slab": "W₆₀O₉, over 85 Å². The slab was cut from the bulk crystal, with 5 atomic layers. The lowest 2 are held at the bulk's places. The modified layer is the lowest, in r²SCAN+rVV10 in our DFT code, of those that learned potentials proposed after 11,849 trial structures. A plasma leaves a layer that is less ordered, and often thicker. Its lattice is r²SCAN+rVV10's, from our DFT code. Its free atoms were relaxed in r²SCAN in VASP, to a largest force of 0.04 eV/Å.", "threshold_in_r²SCAN": {"eV": 7.29, "between_eV": [7.096, 7.486], "found": "as the middle of those two kicks, to within 2.7%", "the_O_leaves_just_above_it_as": "O", "ratio_to_the_frozen_removal_energy": 1.03}, "the_kicked_atoms": {"about": "In r²SCAN, before the kick. Bonds are judged by distance, up to 1.25 times the covalent radii's sum, but none is counted between a compound's cations, and only one for an H on a non-metal. Bader's charges scatter by about 0.1 e between like atoms.", "kicked_mass_Da": 16.0, "depth_of_the_O_under_the_highest_atom_Å": 0.0, "bonds_to_the_rest_Å": {"O–W": [2.02, 2.06, 2.1]}, "Bader_charges_e": {"the_kicked_O": -1.01, "mean_of_the_atoms_that_hold_it": {"W": 0.72}}}, "frozen_removal_energy": {"about": "The energy to take the kicked atoms far away with every atom frozen, theirs and the slab's, as single points on the r²SCAN structure. The slab and the free atoms are each neutral, and each the lowest that a few starting spins led to. The other methods start from r²SCAN's electronic states, and only rVV10 has long-range dispersion. Nothing relaxes, so it's more than a desorption energy.", "eV": {"r²SCAN": 7.08, "r²SCAN+rVV10": 7.2, "PBEsol": 7.66, "RPBE": 6.56}, "the_methods": "agree that it costs energy", "spread_eV": 1.1, "spread_%_of_r²SCAN's": 15.5, "moments_in_r²SCAN_μB": {"free O": 2, "the slab that is left": 0.0}}, "trials_in_r²SCAN": [{"kick_eV": 7.096, "outcome": "the O turned back", "after_fs": 140, "steps_calculated": 59, "highest_rise_Å": 2.55, "gained_by_changes_of_spin_state_eV": 0.04, "drift_of_the_total_energy_%_of_the_kick": -0.1}, {"kick_eV": 7.486, "outcome": "O leaves", "after_fs": 64, "steps_calculated": 36, "highest_rise_Å": 2.69, "kinetic_energy_along_the_normal_eV": 0.41, "binding_that_remains_eV": 0.15, "spare_eV": 0.24, "drift_of_the_total_energy_%_of_the_kick": 0.4}, {"kick_eV": 10.21, "outcome": "O leaves", "after_fs": 38, "steps_calculated": 32, "highest_rise_Å": 2.85, "kinetic_energy_along_the_normal_eV": 3.16, "binding_that_remains_eV": 0.09, "spare_eV": 3.01, "gained_by_changes_of_spin_state_eV": 0.39, "drift_of_the_total_energy_%_of_the_kick": 0.7}], "the_slowest_flight_that_left": {"about": "In r²SCAN, after the kick of 7.486 eV. The rise, the kinetic energy and the pull are along the normal, for the centre of mass of the kicked atoms with any ligands that hung on them, less any that have broken away. Their moment is that within the PAW spheres, which hold only part of it.", "columns": ["fs", "rise_Å", "kinetic_energy_eV", "the_cell's_potential_energy_eV", "pull_back_eV_per_Å", "moment_μB"], "rows": [[5.9, 0.53, 5.67, 1.83, 5.51, 0.0], [13.4, 1.06, 2.73, 4.73, 5.25, 0.0], [24.58, 1.58, 1.29, 6.11, 1.74, 1.16], [37.37, 2.01, 0.73, 6.62, 0.81, 1.34], [58.37, 2.56, 0.44, 6.93, 0.34, 1.45]], "hardest_pull_eV_per_Å": 5.8, "at_a_rise_of_Å": 0.71, "as_O_comes_clear": {"angle_from_the_normal_deg": 10, "kinetic_energy_of_its_sideways_motion_eV": 0.01, "kinetic_energy_of_the_slab_eV": 0.13, "largest_move_of_an_atom_of_the_slab_Å": 0.12}}, "least_energy_of_a_particle_that_could_give_the_kick": {"about": "By the kinematics of one elastic head-on collision, from the r²SCAN threshold. They hold only for one direct hit from behind the atom, as by an electron that has crossed a thin foil, and aren't thresholds for a plasma's ions.", "an_ion_eV": {"He": 11.4, "Ne": 7.39, "Ar": 8.93, "Kr": 13.5, "Xe": 18.8}, "an_electron_keV": 50.7}, "tests_of_the_method": {"The frozen removal energy in r²SCAN on a shifted 4×4 mesh": {"eV": 7.07, "difference_eV": -0.01, "difference_%": -0.1}}, "structure": {"about": "In Å, with atoms counted from 0.", "cell": [[10.485, 0.0, 0.0], [-3.813, 8.088, 0.0], [0.0, 0.0, 24.1]], "symbols": ["W", "W", "W", "W", "W", "W", "W", "W", "W", "W", "W", "W", "W", "W", "W", "W", "W", "W", "W", "W", "W", "W", "W", "W", "W", "W", "W", "W", "W", "W", "W", "W", "W", "W", "W", "W", "W", "W", "W", "W", "W", "W", "W", "W", "W", "W", "W", "W", "W", "W", "W", "W", "W", "W", "W", "W", "W", "W", "W", "W", "O", "O", "O", "O", "O", "O", "O", "O", "O"], "positions": [[-0.477, 4.718, 2.0], [0.0, 7.414, 2.0], [1.43, 0.674, 2.0], [1.906, 3.37, 2.0], [2.383, 6.066, 2.0], [4.289, 2.022, 2.0], [4.766, 4.718, 2.0], [5.242, 7.414, 2.0], [6.672, 0.674, 2.0], [7.149, 3.37, 2.0], [-2.86, 6.066, 2.0], [-0.953, 2.022, 2.0], [0.953, 5.392, 4.235], [5.242, 0.0, 4.235], [2.86, 1.348, 4.235], [3.336, 4.044, 4.235], [3.813, 6.74, 4.235], [5.719, 2.696, 4.235], [6.196, 5.392, 4.235], [0.0, 0.0, 4.235], [8.102, 1.348, 4.235], [-1.906, 4.044, 4.235], [-1.43, 6.74, 4.235], [0.477, 2.696, 4.235], [2.385, 6.066, 6.463], [6.664, 0.687, 6.476], [4.286, 2.022, 6.463], [4.767, 4.712, 6.483], [5.24, 7.414, 6.463], [7.151, 3.37, 6.463], [-2.868, 6.079, 6.476], [1.432, 0.674, 6.463], [-0.952, 2.016, 6.483], [-0.479, 4.718, 6.463], [0.001, 7.408, 6.483], [1.898, 3.383, 6.476], [3.801, 6.767, 8.691], [8.094, 1.372, 8.713], [5.709, 2.723, 8.749], [6.186, 5.416, 8.707], [-0.01, 0.027, 8.749], [-1.918, 4.071, 8.691], [-1.438, 6.764, 8.713], [2.848, 1.375, 8.691], [0.466, 2.72, 8.707], [0.943, 5.419, 8.749], [5.232, 0.025, 8.707], [3.328, 4.068, 8.713], [5.219, 7.479, 10.914], [-1.043, 2.21, 10.946], [7.108, 3.433, 10.908], [-2.862, 6.067, 10.979], [1.389, 0.737, 10.908], [-0.5, 4.783, 10.914], [-0.09, 7.602, 10.946], [4.266, 2.087, 10.914], [1.904, 3.371, 10.979], [2.342, 6.129, 10.908], [6.67, 0.675, 10.979], [4.676, 4.906, 10.946], [0.685, 2.177, 12.134], [6.404, 4.873, 12.134], [5.451, -0.519, 12.134], [-2.113, 0.856, 12.134], [-1.16, 6.248, 12.134], [0.23, -0.485, 12.089], [3.606, 3.552, 12.134], [1.184, 4.906, 12.089], [5.949, 2.211, 12.089]], "held_atoms": [0, 1, 2, 3, 4, 5, 6, 7, 8, 9, 10, 11, 12, 13, 14, 15, 16, 17, 18, 19, 20, 21, 22, 23], "kicked_atoms": [60], "direction_of_the_kick": [0, 0, 1], "moves_of_over_0.2_Å_by_the_end_of_the_trial_at_7.486_eV": {"O 60": [0.15, -0.14, 2.69]}}, "run_times": ["r²SCAN relaxation in VASP (69 atoms): 724 s on 32 vCPUs (Intel Xeon).", "single point in VASP (r²SCAN), 6 runs (68 to 69 atoms): 256 to 885 s each on 32 vCPUs (AMD EPYC, Intel Xeon).", "single points of a free atom or molecule in VASP, in several spin states (r²SCAN) (1 atoms): 37 s on 16 vCPUs (AMD EPYC).", "a leg of a r²SCAN trajectory in VASP, 11 runs (69 atoms): 3,262 to 7,942 s each on 32 vCPUs (AMD EPYC, Intel Xeon).", "single points in VASP (r²SCAN, r²SCAN+rVV10, PBEsol, RPBE), 2 runs (68 to 69 atoms): 520 to 580 s each on 32 vCPUs (AMD EPYC).", "single points of a free atom or molecule in VASP, in several spin states (r²SCAN, r²SCAN+rVV10, PBEsol, RPBE) (1 atoms): 45 s on 16 vCPUs (AMD EPYC).", "r²SCAN single point in VASP, with Bader's charges by critic2 (69 atoms): 244 s on 32 vCPUs (Intel Xeon)."]}